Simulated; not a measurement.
{"formula": "CaMgSi2O6", "space_group": "C2/c", "property": "the elastic constants, and the bulk, shear and Young's moduli", "method": {"name": "small strains, starting from the crystal as relaxed in PBE+D3", "program": "our DFT code", "run_in": "PBE+D3", "as_run": ["Our DFT code strained the relaxed crystal, in PBE+D3."], "by_quantity": ["bulk modulus: PBE+D3, Hill's mean"], "in_general": "The cell is strained slightly along each independent direction, its atoms are relaxed, and the elastic constants are read from the stresses, in the ground state's own method and magnetic order. The moduli are Hill's means for a dense polycrystal at 0 K. They say how a perfect crystal gives at first, and nothing of when it yields or breaks. Our DFT code, VASP or ABINIT gives the forces and stresses, and our own scripts fit the constants to them. Outside our DFT code they also relax the atoms, and they correct VASP's stress for its cutoff."}, "notes": ["Our DFT code strained the relaxed crystal, in PBE+D3."], "values": {"bulk_modulus_in_GPa": 110, "shear_modulus_in_GPa": 69, "Young's_modulus_in_GPa": 171}, "structure": {"cell": {"a": 9.784, "b": 8.915, "c": 5.271, "beta": 105.84}, "sites": [["Ca", "4e", 0, 0.1983, 0.25], ["Mg", "4e", 0, 0.5914, 0.25], ["Si", "8f", 0.2137, 0.0942, 0.7696], ["O", "8f", 0.1151, 0.4115, 0.1424], ["O", "8f", 0.1381, 0.2515, 0.677], ["O", "8f", 0.1485, 0.0194, 0.0052]], "relaxed_in": "PBE+D3", "starting_structure": "a measured one from the Crystallography Open Database"}, "notes_on_the_results": {"notes": ["Elastic constants in GPa (atoms relaxed under strains of about 1%, x along a and y in the plane of a and b): C₁₁ = 207, C₁₂ = 72.9, C₁₃ = 57.7, C₂₂ = 173, C₂₃ = 60.9, C₃₃ = 260, C₄₄ = 77.9, C₅₅ = 54.6, C₆₆ = 73.4, C₁₅ = 19.3, C₂₅ = 10.3, C₃₅ = 21.1, C₄₆ = 4.7.", "A polycrystal, by Hill's mean: bulk modulus 110 GPa, shear modulus 69.1 GPa, Young's modulus 171 GPa, Poisson's ratio 0.24."]}, "run_times": {"this_calculation": ["Our DFT code, PBE+D3 relaxation in a fixed cell for the elastic constants, 9 runs (20 atoms, 90 k-points): from 3 s (1 step) to 28 s (7 steps) on 16 vCPUs, summing to 2.6 min."]}}